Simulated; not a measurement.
{"material": "Nb(110) on HfO₂(101) (tetragonal zirconia structure)", "family": "metal films on oxides and halides", "design": {"metal": "Nb(110)", "substrate": "t-HfO2(101)"}, "interface": "Nb(110) on HfO₂(101) (tetragonal zirconia structure)", "metal_structure": "bcc", "model": "A clean film on a clean face, at 0 K. It is strained to a common cell with at least six of its atoms to a layer, and never to a smaller one or a multiple of that, even where the two lattices match, so it usually meets the face at many different sites. The work of adhesion is the work to part them, or twice the metal's surface energy if that is less. The contact angle follows from it by the Young–Dupré equation.", "method": "r²SCAN+rVV10 with PAW at 450 eV, in the DFT code. The learned potential PET-MAD searched for the face's reconstruction and the film's placing, and DFT relaxed the lowest that it found, with the ceramic's lower half held and the film's outer layers rigid. There is no dipole correction. Each material's crystal and surface energy, and an insulator's band edges, were calculated once beforehand, and aren't among this design's timed runs.", "check_against_measurements": {"summary": "The work of adhesion was compared with published wetting, mostly read at second hand (Harding 1970, Ogino 1973, Li 1992, Gladkikh 2015, and others). Nearly all is of liquid drops, whose works were divided by 0.78, the median ratio of the liquids' measured tensions to the calculated surface energies. On 46 pairs, changes were 0.73 J/m² off, against 0.84 for predicting none, but changes of substrate alone were no better than predicting none, and Fe, Co and Ni on silica came out about 1 J/m² too low. So the least change is supported only for a change of metal. A single contact angle, fitted to all pairs, does better, at 0.60. Pairs that reacted in the laboratory were left out, though some are allowed here, such as Ti on MgO. The angle was not scored, and the height and the barrier are unchecked. Three pairs that were found later, on Y₂O₃ and BaTiO₃, were missed by 0.4 to 0.6 J/m², and leave those figures nearly as they are. Only 16 of the listed crystals were compared, so the rest are unchecked, as are films of Sb, Bi and compounds.", "properties": {"work of adhesion": {"bar": "missed, with an error in a change of 0.73 J/m² where at most 0.45 was allowed, and 73% of signs right where 80% were needed", "least_change_taken_as_resolved": "0.8 J/m²"}}, "failed": {"a work of adhesion's change between two substrates": "an error in a change of 0.68 J/m², against a bar of 0.45 and 0.60 for predicting no change"}}, "work_of_adhesion_J_per_m2": 2.03, "work_to_part_J_per_m2": 2.03, "work_to_part_before_sides_relax_J_per_m2": 3.16, "work_to_part_by_PET_MAD_J_per_m2": 1.69, "contact_angle_degrees": 100, "metal_surface_energy_J_per_m2": 2.48, "ceramic_surface_energy_mean_of_both_faces_J_per_m2": 1.57, "first_layer_above_highest_ceramic_atom_angstrom": 1.38, "first_layer_to_nearest_ceramic_atom": {"Nb–O": {"least_angstrom": 2.19, "mean_angstrom": 2.27}, "Nb–Hf": {"least_angstrom": 2.94, "mean_angstrom": 3.1}}, "area_angstrom2": 67.3, "film_principal_strains": [0.0133, -0.0392], "angle_as_laid_between_film_shortest_in_plane_bond_and_face_shortest_repeat_degrees": 14.1, "k_mesh": [4, 3, 1], "electron_barrier_with_HSE06_edges_eV": 1.88, "ceramic_HSE06_gap_on_its_mesh_eV": 6.36, "barrier_range_over_the_middle_atoms_eV": 0.38, "barrier_definition": "The bulk's HSE06 conduction edge, lined up on the electrostatic potential at the slab's middle atoms, less the slab's r²SCAN+rVV10 Fermi level. The range is the span of those atoms' line-ups. That span is between single sites of a thin, relaxed slab, and isn't the mean's error. In 101 test designs the innermost atoms alone moved the mean by at most about 0.25 eV.", "bulk_HSE06_and_r2SCAN_edges_seconds_on_16_CPUs": 11, "structure_relaxed_by_PET_MAD": {"cell_angstrom": [[-6.285, 3.569, 0.0], [-6.285, -7.137, 0.0], [0.0, 0.0, 27.71]], "elements": ["O", "O", "O", "O", "O", "O", "Hf", "Hf", "Hf", "Hf", "Hf", "Hf", "O", "O", "O", "O", "O", "O", "O", "O", "O", "O", "O", "O", "Hf", "Hf", "Hf", "Hf", "Hf", "Hf", "O", "O", "O", "O", "O", "O", "O", "O", "O", "O", "O", "O", "Hf", "Hf", "Hf", "Hf", "Hf", "Hf", "O", "O", "O", "O", "O", "O", "Nb", "Nb", "Nb", "Nb", "Nb", "Nb", "Nb", "Nb", "Nb", "Nb", "Nb", "Nb", "Nb", "Nb", "Nb", "Nb", "Nb", "Nb", "Nb", "Nb", "Nb", "Nb", "Nb", "Nb", "Nb", "Nb", "Nb", "Nb", "Nb", "Nb", "Nb", "Nb", "Nb", "Nb", "Nb", "Nb"], "positions_angstrom": [[-7.322, -1.971, 5.5], [-7.322, -5.54, 5.5], [-7.322, 1.598, 5.5], [-10.786, -3.613, 5.749], [-4.501, -0.045, 5.749], [-4.501, -3.613, 5.749], [-8.534, -3.506, 6.448], [-2.248, 0.063, 6.448], [-8.534, 0.063, 6.448], [-5.469, -5.418, 6.359], [-5.469, 1.719, 6.359], [-5.469, -1.849, 6.359], [-9.366, -1.778, 7.045], [-9.366, -5.347, 7.045], [-3.081, -1.778, 7.045], [-6.664, -3.693, 7.266], [-0.379, -0.125, 7.266], [-6.664, -0.125, 7.266], [-5.237, -5.47, 8.417], [-5.237, 1.667, 8.417], [-5.237, -1.901, 8.417], [-8.788, -3.569, 8.719], [-2.503, -0.0, 8.719], [-8.788, -0.0, 8.719], [-6.492, -3.569, 9.303], [-0.207, -0.0, 9.303], [-6.492, -0.0, 9.303], [-9.635, -1.784, 9.303], [-3.35, 1.784, 9.303], [-3.35, -1.784, 9.303], [-7.402, -1.791, 9.956], [-7.323, -5.308, 9.977], [-7.336, 1.69, 10.01], [-10.952, -3.658, 10.244], [-4.593, -0.063, 10.134], [-4.583, -3.676, 10.177], [-9.508, -1.823, 11.461], [-3.198, 1.671, 11.43], [-3.274, -1.788, 11.487], [-6.536, -3.42, 11.747], [-0.945, -0.051, 11.638], [-6.502, -0.192, 11.819], [-10.569, -3.624, 12.298], [-4.396, -0.004, 12.175], [-4.425, -3.655, 12.263], [-7.666, -1.798, 12.279], [-7.499, -5.285, 12.187], [-7.512, 1.64, 12.287], [-5.46, -5.513, 12.651], [-5.386, 1.862, 12.735], [-4.878, -1.997, 13.559], [-8.711, -3.692, 13.189], [-2.986, 0.152, 13.712], [-8.697, -0.012, 13.212], [-1.649, -0.78, 15.223], [-4.475, -0.5, 15.185], [-3.696, -3.232, 15.164], [-7.352, -0.065, 15.084], [-6.419, -2.818, 15.048], [-5.732, -5.624, 14.836], [-9.277, -2.548, 15.081], [-8.664, -5.239, 15.015], [-5.357, 2.22, 14.913], [-0.608, 0.341, 17.45], [-3.422, 0.741, 17.501], [-2.734, -2.071, 17.508], [-6.221, 1.118, 17.494], [-5.528, -1.705, 17.494], [-4.802, -4.487, 17.459], [-8.289, -1.293, 17.466], [-7.592, -4.072, 17.442], [-10.378, -3.662, 17.394], [-1.674, -0.886, 19.88], [-4.467, -0.489, 19.88], [-3.769, -3.265, 19.88], [-7.26, -0.093, 19.88], [-6.562, -2.868, 19.88], [-5.864, -5.644, 19.88], [-9.356, -2.472, 19.88], [-8.657, -5.248, 19.88], [-5.165, 2.286, 19.88], [-0.626, 0.304, 22.21], [-3.419, 0.7, 22.21], [-2.721, -2.075, 22.21], [-6.213, 1.097, 22.21], [-5.514, -1.679, 22.21], [-4.816, -4.454, 22.21], [-8.308, -1.282, 22.21], [-7.61, -4.058, 22.21], [-10.403, -3.661, 22.21]]}, "structure_relaxed_by_DFT": {"cell_angstrom": [[-6.285, 3.569, 0.0], [-6.285, -7.137, 0.0], [0.0, 0.0, 27.71]], "elements": ["O", "O", "O", "O", "O", "O", "Hf", "Hf", "Hf", "Hf", "Hf", "Hf", "O", "O", "O", "O", "O", "O", "O", "O", "O", "O", "O", "O", "Hf", "Hf", "Hf", "Hf", "Hf", "Hf", "O", "O", "O", "O", "O", "O", "O", "O", "O", "O", "O", "O", "Hf", "Hf", "Hf", "Hf", "Hf", "Hf", "O", "O", "O", "O", "O", "O", "Nb", "Nb", "Nb", "Nb", "Nb", "Nb", "Nb", "Nb", "Nb", "Nb", "Nb", "Nb", "Nb", "Nb", "Nb", "Nb", "Nb", "Nb", "Nb", "Nb", "Nb", "Nb", "Nb", "Nb", "Nb", "Nb", "Nb", "Nb", "Nb", "Nb", "Nb", "Nb", "Nb", "Nb", "Nb", "Nb"], "positions_angstrom": [[-7.322, -1.971, 5.5], [-7.322, -5.54, 5.5], [-7.322, 1.598, 5.5], [-10.786, -3.613, 5.749], [-4.501, -0.045, 5.749], [-4.501, -3.613, 5.749], [-8.534, -3.506, 6.448], [-2.248, 0.063, 6.448], [-8.534, 0.063, 6.448], [-5.469, -5.418, 6.359], [-5.469, 1.719, 6.359], [-5.469, -1.849, 6.359], [-9.366, -1.778, 7.045], [-9.366, -5.347, 7.045], [-3.081, -1.778, 7.045], [-6.664, -3.693, 7.266], [-0.379, -0.125, 7.266], [-6.664, -0.125, 7.266], [-5.237, -5.47, 8.417], [-5.237, 1.667, 8.417], [-5.237, -1.901, 8.417], [-8.788, -3.569, 8.719], [-2.503, 0.0, 8.719], [-8.788, 0.0, 8.719], [-6.492, -3.569, 9.303], [-0.207, 0.0, 9.303], [-6.492, 0.0, 9.303], [-9.635, -1.784, 9.303], [-3.35, 1.784, 9.303], [-3.35, -1.784, 9.303], [-7.416, -1.794, 9.855], [-7.339, -5.303, 9.903], [-7.36, 1.698, 9.914], [-10.94, -3.646, 10.212], [-4.594, -0.04, 10.11], [-4.585, -3.688, 10.155], [-9.469, -1.826, 11.437], [-3.179, 1.682, 11.406], [-3.277, -1.779, 11.441], [-6.566, -3.405, 11.689], [-0.957, -0.041, 11.527], [-6.543, -0.183, 11.709], [-10.533, -3.611, 12.288], [-4.4, 0.039, 12.17], [-4.435, -3.673, 12.249], [-7.661, -1.774, 12.31], [-7.486, -5.285, 12.19], [-7.523, 1.67, 12.247], [-5.468, -5.532, 12.513], [-5.395, 1.885, 12.599], [-4.885, -2.056, 13.524], [-8.682, -3.701, 13.184], [-2.935, 0.056, 13.618], [-8.681, 0.027, 13.146], [-1.616, -0.803, 15.135], [-4.486, -0.536, 15.099], [-3.71, -3.333, 15.083], [-7.332, -0.08, 15.024], [-6.43, -2.878, 15.014], [-5.698, -5.678, 14.749], [-9.27, -2.569, 15.065], [-8.664, -5.269, 14.976], [-5.323, 2.171, 14.825], [-0.576, 0.302, 17.365], [-3.408, 0.711, 17.408], [-2.705, -2.093, 17.404], [-6.203, 1.077, 17.394], [-5.512, -1.713, 17.399], [-4.808, -4.496, 17.378], [-8.298, -1.318, 17.397], [-7.598, -4.097, 17.364], [-10.384, -3.69, 17.332], [-1.659, -0.902, 19.735], [-4.453, -0.505, 19.735], [-3.754, -3.281, 19.735], [-7.246, -0.109, 19.735], [-6.548, -2.884, 19.735], [-5.85, -5.66, 19.735], [-9.341, -2.488, 19.735], [-8.643, -5.263, 19.735], [-5.151, 2.27, 19.735], [-0.612, 0.288, 22.065], [-3.405, 0.684, 22.065], [-2.707, -2.091, 22.065], [-6.199, 1.081, 22.065], [-5.5, -1.695, 22.065], [-4.802, -4.47, 22.065], [-8.294, -1.298, 22.065], [-7.596, -4.074, 22.065], [-10.389, -3.677, 22.065]]}, "notes_on_the_results": {"warnings": ["The ceramic's highest atom, from which the height is taken, is one O that stands 0.52 Å higher than the top of the bare face. It needn't have risen alone."]}, "run_times": ["search of a film's placings with PET-MAD (90 atoms): 83 s on 16 vCPUs (Intel Xeon).", "r²SCAN+rVV10 relaxation of a slab, 5 runs (36 to 90 atoms): 45 to 607 s each on 16 vCPUs (AMD EPYC).", "r²SCAN+rVV10 levels of a slab (90 atoms): 68 s on 16 vCPUs (AMD EPYC)."]}